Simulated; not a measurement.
{"formula": "ZnIr2Se4", "space_group": "Fd-3m", "property": "lattice thermal conductivity", "of": {"temperature_K": 300}, "method": {"name": "the phonons' Boltzmann equation with three-phonon, four-phonon and isotope scattering, and wave-like tunnelling between branches, on forces from r²SCAN", "program": "The DFT code, phono3py 4.13 and FourPhonon 1.3, with our own scripts for the force constants", "known_error": "In our test of r²SCAN near 300 K on 44 crystals that are bonded in three dimensions, it lay typically 13% above single crystals' measured values and 50% above polycrystals', and one in ten was off by a factor of 2."}, "notes": ["The conductivity is a mean over directions, for the perfect lattice as it is at 0 K, whether or not that survives to this temperature.", "The force constants were fitted to the forces in 44 randomly displaced supercells, with Born charges found by perturbation theory with r²SCAN.", "The strongest bonds set the cubic forces' share, which says little of a loosely held atom.", "The carriers' medians are weighted by the heat that each mode carries, and that of the free path needn't be the product of the other two. These medians follow whichever modes still carry the heat, so more scattering can raise them.", "Branches are counted from the lowest at each wavevector.", "The phonons' mesh has 729 wavevectors, and a listed mode's share of the heat is that of all its equivalent wavevectors together. The modes nearest Γ also stand for the longer waves that the mesh misses, so their shares, and those of the lowest frequencies, depend on the mesh.", "Tunnelling between branches is in the conductivity, and is left out of the shares of the heat and of the medians.", "The grains' walls are taken to scatter every phonon.", "The crystal is taken as perfectly ordered, and any mixing of its elements on one kind of site, as in a solid solution, would usually lower the conductivity, and greatly if their masses differ widely.", "Wavevectors q are in the reciprocal axes of the conventional cell.", "The values leave out spin–orbit coupling."], "structure": {"origin_choice": 2, "cell": {"a": 10.5}, "sites": [["Zn", "8a", 0.125, 0.125, 0.125], ["Ir", "16d", 0.5, 0.5, 0.5], ["Se", "32e", 0.2632, 0.2632, 0.2632]], "relaxed_in": "r²SCAN", "starting_structure": "a calculated one from the Open Quantum Materials Database"}, "values": {"conductivity_W_per_m_K": 17, "isotopically_pure_conductivity_W_per_m_K": 17, "conductivity_in_100_nm_grains_W_per_m_K": 6.4, "frequency_below_which_heat_is_carried_in_100_nm_grains_cm-1": {"50%": 60, "90%": 151}, "percent_of_heat_by_the_lowest_three_branches_in_100_nm_grains": 72, "lattice_thermal_diffusivity_mm2_per_s": 9.0, "isochoric_heat_capacity_MJ_per_m3_K": 1.88, "heat_carriers": {"median_free_path_nm": 180, "median_speed_km_per_s": 2.2, "median_lifetime_ps": 73, "percent_of_heat_capacity_that_carries_half_the_heat": 1.3}, "frequency_below_which_heat_is_carried_cm-1": {"50%": 46, "90%": 89}, "percent_of_heat_by_frequency_cm-1": {"0 to 20": 16, "20 to 40": 28, "40 to 60": 28, "60 to 80": 16, "80 to 100": 4, "100 to 120": 1, "120 to 140": 1, "140 to 160": 2, "over 160": 3}, "percent_of_heat_by_branch": {"1": 33, "2": 35, "3": 20, "4": 1, "5": 2, "6": 1, "7 to 42": 8}, "modes_that_carry_the_most_heat": [{"branch": 2, "at": "q = (1/9, 1/9, 1/9)", "equivalent_wavevectors": 8, "frequency_cm-1": 13, "speed_km_per_s": 2.2, "lifetime_ps": 670, "percent_of_heat": 5.5}, {"branch": 1, "at": "q = (1/9, 1/9, 1/9)", "equivalent_wavevectors": 8, "frequency_cm-1": 13, "speed_km_per_s": 2.2, "lifetime_ps": 670, "percent_of_heat": 5.5}, {"branch": 3, "at": "q = (1/9, 1/9, 1/9)", "equivalent_wavevectors": 8, "frequency_cm-1": 27, "speed_km_per_s": 4.3, "lifetime_ps": 150, "percent_of_heat": 4.7}, {"branch": 2, "at": "q = (5/9, 1/3, 1/9)", "equivalent_wavevectors": 48, "frequency_cm-1": 49, "speed_km_per_s": 2.3, "lifetime_ps": 74, "percent_of_heat": 2.5}, {"branch": 1, "at": "q = (2/9, 0, 0)", "equivalent_wavevectors": 6, "frequency_cm-1": 17, "speed_km_per_s": 2.4, "lifetime_ps": 360, "percent_of_heat": 2.5}, {"branch": 2, "at": "q = (2/9, 0, 0)", "equivalent_wavevectors": 6, "frequency_cm-1": 17, "speed_km_per_s": 2.4, "lifetime_ps": 360, "percent_of_heat": 2.5}, {"branch": 1, "at": "q = (1/3, 1/9, 1/9)", "equivalent_wavevectors": 24, "frequency_cm-1": 27, "speed_km_per_s": 2.4, "lifetime_ps": 120, "percent_of_heat": 2.5}, {"branch": 3, "at": "q = (1/3, 1/9, 1/9)", "equivalent_wavevectors": 24, "frequency_cm-1": 49, "speed_km_per_s": 4.0, "lifetime_ps": 44, "percent_of_heat": 2.4}], "heat_capacity_weighted_anharmonic_linewidth_percent_of_frequency": 0.99, "cubic_forces_at_classical_thermal_displacements_percent_of_harmonic": 14, "four_phonon_percent_of_heat_carrying_phonons_scattering": 4, "tunnelling_percent_of_conductivity": 1}, "ground_state": {"method": "r²SCAN", "program": "dft", "energy_above_hull_meV_per_atom": 25, "magnetic_order": "none"}, "notes_on_the_results": {"notes": ["The conductivity would be 5% higher without four-phonon scattering, and 1% lower in the relaxation-time approximation.", "Our own correction for the longest sound waves, which phono3py's mesh samples poorly, gives 11% of the conductivity.", "By the fitted force constants, the lowest optical mode at Γ is 90 cm⁻¹, with 67% of its kinetic energy on Ir and 33% on Se; and the lowest mode of the waves that double the cell, at L, is 51 cm⁻¹, moving the atoms mostly across the wavevector, with 53% of its kinetic energy on Ir and 42% on Se. A mode can be low because its atoms are heavy, so these shares needn't show which atom is held most loosely.", "A separate calculation of its harmonic spectrum, by frozen waves, found no imaginary mode at its own wavevectors.", "The remaining notes are on the crystal's structure and ground state.", "At its size, the gap in r²SCAN is typically 20 to 40% too narrow, by our tests, and can be under half the real one."]}, "run_times": {"this_property": ["Drawing of randomly displaced supercells: 1 s on 4 vCPUs (AMD EPYC).", "r²SCAN single point, 48 runs: from 12 s (42 atoms, 9 k-points) to 44 s (70 atoms, 12 k-points) on 16 vCPUs (AMD EPYC), summing to 21 min.", "r²SCAN DFPT permittivity and Born charges with their ground state (14 atoms, 5×5×5 k-mesh, further k-points of its own for the field's response): 39 s on 16 vCPUs (AMD EPYC).", "phono3py and FourPhonon, phonon Boltzmann transport with three-phonon scattering and randomly sampled four-phonon processes, after a fit of force constants to given forces (14 atoms, 729 three-phonon q-points): 1.7 min on 16 vCPUs (AMD EPYC).", "Together these used 6.1 vCPU-hours."]}}